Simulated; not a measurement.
{"material": "an amorphous solid of 51.0% B₂O₃, 40.0% BaO, 9.0% Al₂O₃ by moles", "nominal_atomic_percent": {"Al": 4.74, "B": 26.84, "Ba": 10.53, "O": 57.89}, "how_its_cells_were_made": "The learned potential PET-MAD-S 1.6 cooled 6 melts of about 101 atoms (starting temperature 3200 to 3700 K) at 89 to 100 K/ps, with its pressure corrected to DFT's, to 45% of their starting temperature, and then to 300 K in a few ps. VASP, in r²SCAN+rVV10 without spin, then relaxed each glass's atoms and volume at 0 K. Springs kept the hot anions from pairing. So fast a quench leaves more disorder than a real glass has, and the composition may really crystallise or unmix.", "caution": "Some of these results are doubtful; see the notes after them.", "cell": "Number 5 of 6. One cell's values scatter about the glass's.", "atoms_in_the_cell": {"Al": 5, "B": 27, "Ba": 10, "O": 58}, "structure": {"method": "A learned potential's quench, last relaxed in r²SCAN+rVV10 by our DFT code.", "cubic_cell_side_angstrom": 11.089, "positions_angstrom": {"Al": [[6.32, 1.27, 9.21], [0.39, 1.36, 5.91], [6.42, 4.41, 3.65], [10.03, 9.1, 9.33], [5.68, 10.43, 5.98]], "B": [[3.01, 0.06, 5.11], [9.33, 8.33, 5.0], [9.09, 3.11, 6.69], [1.26, 4.04, 1.38], [10.18, 2.56, 3.38], [5.69, 8.58, 10.69], [0.6, 5.79, 2.88], [6.42, 9.63, 8.66], [1.34, 2.62, 10.14], [9.02, 4.3, 4.71], [3.56, 0.37, 10.12], [9.76, 6.46, 9.38], [7.21, 0.95, 0.76], [7.27, 1.31, 6.33], [4.22, 2.7, 3.86], [10.97, 2.99, 8.11], [2.37, 4.24, 3.54], [10.31, 7.03, 7.03], [4.22, 8.33, 5.53], [4.59, 6.8, 3.67], [0.83, 9.02, 1.34], [7.7, 10.01, 10.75], [1.16, 0.05, 9.72], [4.99, 6.96, 1.23], [10.0, 10.08, 6.67], [5.79, 4.28, 8.44], [6.13, 5.44, 1.39]], "Ba": [[1.35, 8.15, 4.86], [9.12, 7.29, 1.33], [3.43, 2.3, 7.39], [4.57, 2.79, 0.64], [8.72, 10.97, 3.28], [2.29, 8.12, 9.02], [9.36, 3.24, 11.0], [1.46, 0.9, 2.13], [6.98, 6.97, 6.21], [4.76, 10.23, 2.42]], "O": [[10.06, 1.99, 2.18], [2.0, 0.85, 5.63], [0.43, 5.09, 1.67], [11.02, 6.9, 3.09], [9.49, 9.34, 7.68], [3.5, 0.32, 0.38], [9.58, 4.15, 5.96], [9.15, 5.66, 10.26], [8.19, 11.06, 0.52], [4.69, 7.83, 0.14], [5.5, 5.86, 3.92], [6.53, 9.35, 0.36], [5.36, 8.97, 5.02], [1.79, 8.52, 0.72], [2.66, 2.72, 9.8], [5.68, 5.27, 7.7], [6.78, 4.36, 1.89], [4.8, 5.48, 0.96], [3.81, 7.24, 4.73], [10.77, 1.82, 4.39], [2.49, 10.96, 9.32], [6.54, 1.36, 7.47], [3.83, 1.7, 3.08], [9.59, 7.22, 5.79], [0.7, 2.63, 7.09], [8.68, 9.09, 10.42], [9.99, 9.54, 5.35], [6.51, 6.76, 1.4], [2.75, 10.29, 4.09], [4.66, 0.76, 9.4], [6.4, 9.62, 7.34], [9.49, 6.41, 7.98], [9.57, 2.92, 7.96], [11.01, 9.64, 1.98], [10.62, 7.49, 9.78], [5.5, 3.05, 4.16], [5.76, 3.22, 9.14], [1.53, 5.29, 3.83], [1.0, 3.15, 0.44], [8.44, 8.33, 4.01], [0.37, 10.05, 9.56], [0.5, 7.35, 7.15], [4.24, 0.27, 5.73], [5.75, 8.61, 9.32], [7.07, 10.62, 9.43], [7.04, 0.34, 5.39], [10.53, 0.21, 6.78], [4.35, 7.39, 2.45], [0.33, 3.37, 9.32], [6.98, 1.81, 10.77], [6.59, 1.02, 1.92], [8.23, 2.27, 6.04], [2.32, 3.76, 2.23], [0.73, 1.21, 10.27], [7.8, 4.86, 4.61], [3.53, 8.61, 6.63], [3.22, 3.65, 4.39], [9.65, 3.83, 3.58]]}}, "density": {"method": "The volume that VASP's r²SCAN+rVV10 gave after the learned potential's quench.", "known_error": "It was 4% from the measured density (root mean square) in 45 oxide glasses and dense films.", "g_per_cm3": 3.32}, "thermal_conductivity": {"method": "Calculated by the harmonic theory of Allen and Feldman, in r²SCAN+rVV10 without spin, by our plane-wave PAW DFT code. That relaxed the cell's atoms again at its volume, to 0.003 eV/Å, and found its force constants by perturbation theory, at 500 eV and Γ. They were interpolated to 4×4×4 wavevectors, with the long-ranged forces of the Born charges. A mode's diffusivity sums its couplings to the others by the heat flux, and we gave that sum's delta function a Gaussian's standard deviation of 1.6 meV, which is four spacings of the lower half of the modes. The modes have Bose–Einstein statistics, and the structure is frozen at every temperature. Anharmonicity, the long free paths of sound waves, any electrons' heat and a film's interfaces are left out.", "known_error": "It usually reads low, and it failed its check on films. For about 55 bulk oxide glasses at room temperature, it gave a median 0.8 of the measured value, and 0.65 to 1.1 for eight in ten. About a quarter of those were measured as diffusivities, which we multiplied by our own heat capacities. For 19 oxide and nitride films the median was 0.8 too, but that range was 0.5 to 1.6, and it predicted the changes between one laboratory's films no better than assuming none. In–Zn and In–Ga–Zn oxides read 0.45 to 0.75, and no oxide of Hf or Zr could be checked. Other temperatures are nearly unchecked, and the cold values can be much lower still, as Si₃N₄'s was at 100 K.", "cautions": ["Some of these results are doubtful; see the notes after them."], "at_300_k_w_per_m_k": 0.431, "along_x_y_and_z_at_300_k_w_per_m_k": [0.495, 0.373, 0.425], "by_temperature_w_per_m_k": {"100 K": 0.269, "150 K": 0.33, "200 K": 0.373, "250 K": 0.405, "300 K": 0.431, "400 K": 0.47, "500 K": 0.497, "600 K": 0.517}, "notes_on_the_results": {"cautions": ["In this cell, some interpolated modes away from Γ are imaginary, and are left out."]}}, "dielectric_response": {"method": "Perturbation theory in r²SCAN+rVV10 by our DFT code, on a shifted 2×2×2 mesh, with the ions' part from the harmonic modes at Γ. One soft mode can dominate that part in a cell.", "known_error": "These weren't themselves checked against measurements. In 356 oxide cells both constants were a median 2% above those of a method in VASP, whose static constant erred by about 25% against measured oxides. That one was 1.6 to 1.8 times too high for five of nine films with much La or Zr, and only 0.4 to 0.6 of the four highest measured constants, those of Nb₂O₅, SrTa₂O₆, LaLuO₃ and a bismuth borate.", "electronic_dielectric_constant": 2.56, "static_dielectric_constant": 7.6, "mean_born_charges_e": {"Al": 2.77, "B": 2.07, "Ba": 2.63, "O": -1.66}}, "notes_on_the_results": {"caution": ["In this cell, as last relaxed in r²SCAN+rVV10 by our DFT code, boron has only two neighbours within 2 Å at 2 of 27 sites. The learned potential's fast quench often leaves such atoms, which a real glass needn't have. In r²SCAN+rVV10, cells with them typically have a harmonic mode at 1,800 to 2,100 cm⁻¹, which cells without them lack."]}, "run_times": ["r²SCAN+rVV10 relaxation, perturbation theory with a field and Allen–Feldman sums in our DFT code (100 atoms): 473 s on 16 vCPUs (AMD EPYC)."]}